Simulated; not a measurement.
{"formula": "MoMn3Ni12", "space_group": "P4/mmm", "property": "Bader charges", "method": {"name": "r²SCAN, with Bader's analysis of the density", "program": "our DFT code", "known_error": "In our tests on over 100 crystals, our DFT code's and VASP's mean charges of an element differed by 0.01 e in the median, and by about 0.3 e at most, in perchlorates, where our DFT code's match a calculation with all the electrons."}, "notes": ["Sites are numbered by element in the order of the structure's list, and are given only where an element's atoms differ by 0.05 e or more.", "A Bader charge is not an oxidation state: in a salt it's usually smaller, and in an alloy it also counts how the atoms share the space.", "Our own script averages the atoms' charges, and gives any maximum of the density on a bond between two like atoms of a non-metal or metalloid to those atoms.", "Electrons between the atoms, as in an electride, count as an atom's unless the density has a maximum there.", "The remaining notes are on the crystal's structure and ground state.", "r²SCAN can give a metal moments that are too large, or that the real one lacks, and can choose the wrong order."], "caution": "The crystal's structure or ground state is in some doubt; see the notes after the results.", "structure": {"cell": {"a": 3.561, "c": 14.261}, "sites": [["Mo", "1a", 0, 0, 0], ["Mn", "1b", 0, 0, 0.5], ["Mn", "2g", 0, 0, 0.2544], ["Ni", "1c", 0.5, 0.5, 0], ["Ni", "1d", 0.5, 0.5, 0.5], ["Ni", "2h", 0.5, 0.5, 0.2499], ["Ni", "4i", 0, 0.5, 0.1253], ["Ni", "4i", 0, 0.5, 0.3762]], "relaxed_in": "r²SCAN", "starting_structure": "a calculated one from the Alexandria database"}, "values": {"mean_charges_e": {"Mo": 0.77, "Mn": 0.69, "Ni": -0.24}, "charges_of_unlike_sites_e": {"Ni1": -0.27, "Ni2": -0.22, "Ni3": -0.22, "Ni4": -0.24, "Ni5": -0.23}, "mean_basin_volumes_Å3": {"Mo": 12.7, "Mn": 10.1, "Ni": 11.5}}, "ground_state": {"method": "r²SCAN", "program": "our DFT code", "energy_above_hull_meV_per_atom": 17, "magnetic_order": "antiferromagnetic", "kind_of_order_is_decided_in_this_method": false}, "notes_on_the_results": {"notes": ["The remaining notes are on the crystal's structure and ground state.", "The magnetic order is undecided, since the lowest states are too close to rank with confidence."]}, "run_times": {"this_property": ["Our DFT code, r²SCAN single point with Bader charges (32 atoms, 676 k-points, spin-polarised): 2.9 min on 16 vCPUs (AMD EPYC)."]}}